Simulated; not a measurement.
{"material": "amorphous SiO₂/largely crystalline HfO₂ with an oxide layer of 75% B and 25% Ag", "family": "dipole layers between amorphous silica and largely crystalline hafnia", "design": {"dopant": "Ag", "codopant": "B", "share": 75}, "added_cations_1e14_per_cm2": {"Ag": 1.81, "B": 5.44}, "method": "Learned potentials made this structure. NEP89 quenched the two films, and PET-MAD relaxed them, and then, with every mass set to 25 u, melted the middle of the stack at 5000 K, held it at 3200 K for 4.5 ps, cooled it to 1400 K in 9 ps and then to 100 K, and relaxed it. r²SCAN at 500 eV (PAW, Γ point, dipole correction) then relaxed it for up to 12 steps, towards 0.12 eV/Å. Atoms tagged 0 stayed where the potentials put them, and those tagged 2 moved as one body. The undoped stacks' and crystalline oxides' values were calculated beforehand in the DFT code, with the same PAW files. A threshold shift is the vacuum step of a blank, which is the same stack with a layer of HfO₂, less this stack's.", "check_against_measurements": "This method missed its check: for six elements, differences between mean shifts were 0.32 V off, where 0.25 was allowed and predicting no change gives 0.44. That supports a large change's direction, and not its size. The other quantities are unchecked. No measured shift was compared for Ag. No measured shift was compared for B.", "limits": "There is no silicon channel, gate metal or fixed charge, and the layer was put at the interface by hand. The potentials have no explicit long-range electrostatics. PET-MAD's energies favour large dipoles more than r²SCAN's do, so it probably exaggerates differences between layers. The slab's free faces can set its gap. The melt's height is fixed by an assumed volume for each oxide, which the added thickness mostly repeats.", "note": "This is one small glass. Its step scatters from glass to glass by 0.6 to 1.2 V, depending on the layer, so only the mean of many is a prediction. A state's shares are as the DFT code divides it among the atoms, and another division would give other shares.", "zero_of_the_shifts": "The blank only adds HfO₂ to HfO₂, which should shift nothing, yet its vacuum step lies 0.26 ± 0.05 V from that of the stack with no layer, for an unknown cause. So the zero of these shifts is unsure by about that much, and those from the blank were mostly more negative than the measured ones.", "threshold_shift_of_all_cells_V": {"mean": -0.613, "standard_error": 0.095, "cells": 127, "mean_from_the_stack_with_no_layer": -0.352}, "r2SCAN": {"vacuum_step_hafnia_less_silica_eV": -0.54, "slab_gap_eV": 2.618, "highest_filled_state_shares": {"Si": 0.02, "O": 0.43, "Hf": 0.01, "B": 0.01, "Ag": 0.54}, "lowest_empty_state_shares": {"Si": 0.07, "O": 0.48, "Hf": 0.0, "B": 0.01, "Ag": 0.44}, "threshold_shift_V": -1.153, "largest_force_left_eV_per_angstrom": 0.37, "dopants": {"Ag": {"effective_coordination_number": 5.21, "oxygen_bond_angstrom": 2.487, "share_of_its_oxygens_on_Si": 0.83, "share_of_its_oxygens_on_Hf": 0.17}, "B": {"effective_coordination_number": 2.89, "oxygen_bond_angstrom": 1.364, "share_of_its_oxygens_on_Si": 0.33, "share_of_its_oxygens_on_Hf": 0.53}}, "Si_O_Si_bridges": 46, "oxygens_on_one_Si": 5, "O_O_bonds": 0}, "structure_from_the_learned_potentials": {"cell_angstrom": [10.5, 10.5, 28.0], "elements": "Si O O O O O Si O O O O O Si Si O Si O O O Si O O O Si O Si Si Si O O Si Si O Si Si Si O O O Si Si O Si O O Si O O O O O Si O Si O O O O Si O Si O Si O O O O O O O O O O O O O O O Hf Hf O O O O O Hf Hf Hf Hf O O O O O O O Hf O Hf Hf O Hf O Hf Hf O O O O O Hf O O O O O O Hf O O O Hf O O Hf Hf O Hf O O Hf O Hf Hf O Hf O O O O O O Hf Hf B O O B O B B O O O B Ag Ag O O O O B", "tags": "110111110011111110000100100001110110001000001000001010101010001011100111111222121221212111212211212222212221112112122112121111122212212211122211111111111111111111", "positions_angstrom": [[10.146, 1.672, 11.527], [7.457, 8.381, 13.232], [5.498, 1.942, 7.597], [5.05, 7.312, 11.619], [8.586, 1.987, 11.863], [3.591, 8.106, 9.598], [2.552, 6.936, 9.194], [0.902, 3.958, 14.889], [8.62, 5.064, 6.497], [3.021, 6.167, 7.804], [2.498, 0.098, 11.513], [8.285, 4.481, 11.049], [4.943, 8.443, 10.431], [8.02, 3.447, 12.248], [2.745, 6.734, 12.831], [4.917, 3.303, 12.993], [7.886, 7.141, 11.274], [2.45, 4.68, 5.594], [6.457, 4.384, 7.826], [3.416, 8.642, 6.058], [3.221, 0.674, 7.237], [8.362, 5.956, 8.957], [1.993, 8.897, 6.854], [6.089, 3.212, 6.775], [10.27, 6.428, 10.772], [8.752, 9.887, 7.119], [2.376, 6.126, 6.289], [6.188, 8.374, 7.609], [5.011, 3.895, 5.771], [3.843, 1.5, 9.696], [1.309, 6.557, 11.747], [3.932, 0.769, 11.155], [9.232, 0.253, 5.82], [8.772, 5.947, 10.517], [0.356, 3.966, 13.454], [0.744, 7.982, 7.381], [3.233, 3.182, 7.59], [9.786, 8.64, 7.292], [1.114, 7.68, 8.904], [7.53, 5.58, 7.613], [8.826, 3.444, 6.398], [0.48, 1.343, 7.437], [0.002, 1.269, 5.878], [3.533, 9.895, 5.028], [1.058, 8.255, 11.905], [3.462, 3.5, 5.99], [7.404, 2.807, 5.927], [4.726, 8.61, 6.992], [8.807, 0.345, 8.439], [3.287, 2.171, 5.084], [4.383, 1.964, 12.183], [3.953, 1.818, 8.139], [10.422, 0.083, 11.754], [2.821, 0.724, 5.631], [0.679, 5.366, 12.7], [9.991, 2.781, 5.471], [6.554, 3.301, 12.846], [9.069, 2.975, 7.94], [4.314, 6.35, 12.773], [6.768, 6.92, 7.191], [9.789, 1.638, 8.498], [0.836, 6.633, 6.451], [1.3, 9.82, 12.294], [7.237, 9.408, 6.945], [4.922, 9.966, 11.049], [10.389, 1.919, 9.948], [0.523, 2.698, 12.415], [3.229, 7.18, 5.377], [1.272, 0.677, 5.117], [2.256, 6.029, 10.48], [4.466, 4.749, 12.39], [6.106, 8.454, 9.254], [1.501, 3.512, 17.517], [6.179, 8.543, 18.528], [9.047, 3.395, 17.432], [10.033, 5.234, 22.923], [1.976, 5.24, 22.962], [7.544, 3.492, 21.154], [2.454, 1.703, 17.466], [0.828, 10.485, 22.543], [8.91, 5.245, 19.236], [10.07, 3.484, 20.966], [1.977, 8.734, 22.962], [1.083, 6.909, 17.238], [4.777, 5.246, 22.904], [10.2, 10.471, 18.947], [3.408, 8.739, 21.428], [10.424, 3.492, 18.858], [2.328, 5.345, 17.615], [3.749, 8.711, 19.35], [4.779, 1.746, 22.906], [8.885, 8.797, 19.282], [10.07, 6.986, 20.966], [4.818, 6.991, 20.945], [8.946, 1.737, 19.396], [3.694, 1.797, 19.234], [8.661, 5.242, 21.45], [3.67, 5.089, 19.176], [8.66, 1.742, 21.45], [0.828, 6.987, 22.544], [7.546, 6.994, 21.154], [6.068, 10.494, 22.538], [4.777, 8.744, 22.902], [2.488, 8.612, 17.56], [0.829, 3.486, 22.545], [2.29, 10.486, 21.144], [4.817, 3.489, 20.949], [0.922, 8.882, 18.784], [8.623, 7.073, 17.416], [9.037, 0.142, 17.354], [6.07, 3.493, 22.537], [8.37, 9.261, 15.265], [3.571, 10.393, 17.456], [7.217, 5.244, 22.967], [0.959, 1.525, 18.847], [2.292, 3.489, 21.147], [10.033, 8.742, 22.922], [7.79, 8.987, 17.237], [5.99, 6.089, 16.481], [1.979, 1.736, 22.962], [6.229, 1.727, 19.21], [6.07, 6.994, 22.534], [6.224, 5.25, 18.953], [1.564, 0.75, 15.956], [5.076, 6.904, 18.822], [7.723, 5.106, 17.429], [0.88, 5.309, 19.143], [3.409, 1.739, 21.43], [7.22, 1.745, 22.972], [7.542, 10.496, 21.156], [5.117, 3.412, 18.777], [7.217, 8.745, 22.968], [3.408, 5.241, 21.43], [5.076, 10.427, 18.79], [2.289, 6.989, 21.143], [8.66, 8.745, 21.448], [6.492, 0.16, 17.264], [7.841, 6.038, 13.356], [4.066, 2.908, 16.909], [4.816, 10.492, 20.949], [10.037, 1.736, 22.918], [10.068, 10.482, 20.963], [10.144, 6.982, 18.786], [7.693, 1.77, 17.785], [8.42, 5.165, 14.231], [4.52, 3.172, 14.554], [8.421, 5.178, 15.509], [7.711, 7.198, 12.636], [1.394, 10.245, 13.816], [3.993, 3.699, 15.721], [1.656, 10.145, 15.161], [6.424, 8.109, 15.438], [6.556, 3.376, 17.279], [9.032, 4.017, 13.498], [5.781, 6.838, 15.376], [1.641, 6.342, 14.92], [9.482, 8.828, 10.381], [2.009, 8.929, 15.645], [3.664, 7.025, 17.408], [3.369, 4.862, 15.874], [5.072, 6.56, 14.217], [7.441, 8.606, 14.601]]}, "structure_after_r2SCAN": {"cell_angstrom": [10.5, 10.5, 28.0], "elements": "Si O O O O O Si O O O O O Si Si O Si O O O Si O O O Si O Si Si Si O O Si Si O Si Si Si O O O Si Si O Si O O Si O O O O O Si O Si O O O O Si O Si O Si O O O O O O O O O O O O O O O Hf Hf O O O O O Hf Hf Hf Hf O O O O O O O Hf O Hf Hf O Hf O Hf Hf O O O O O Hf O O O O O O Hf O O O Hf O O Hf Hf O Hf O O Hf O Hf Hf O Hf O O O O O O Hf Hf B O O B O B B O O O B Ag Ag O O O O B", "tags": "110111110011111110000100100001110110001000001000001010101010001011100111111222121221212111212211212222212221112112122112121111122212212211122211111111111111111111", "positions_angstrom": [[10.142, 1.502, 11.505], [7.186, 8.191, 13.135], [5.498, 1.942, 7.597], [4.987, 7.108, 11.562], [8.555, 1.802, 11.72], [3.562, 8.052, 9.606], [2.526, 6.9, 9.186], [0.529, 4.166, 14.885], [8.62, 5.064, 6.497], [3.021, 6.167, 7.804], [2.458, -0.056, 11.387], [8.245, 4.338, 10.927], [4.933, 8.304, 10.434], [7.981, 3.257, 12.088], [2.69, 6.508, 12.766], [4.898, 3.098, 12.895], [7.79, 6.995, 11.189], [2.45, 4.68, 5.594], [6.457, 4.384, 7.826], [3.416, 8.642, 6.058], [3.221, 0.674, 7.237], [8.401, 5.932, 8.923], [1.993, 8.897, 6.854], [6.089, 3.212, 6.775], [10.224, 6.332, 10.796], [8.752, 9.887, 7.119], [2.376, 6.126, 6.289], [6.188, 8.374, 7.609], [5.011, 3.895, 5.771], [3.864, 1.396, 9.666], [1.298, 6.36, 11.689], [3.909, 0.603, 11.094], [9.232, 0.253, 5.82], [8.745, 5.829, 10.488], [0.239, 3.829, 13.402], [0.744, 7.982, 7.381], [3.233, 3.182, 7.59], [9.786, 8.64, 7.292], [1.095, 7.667, 8.904], [7.53, 5.58, 7.613], [8.826, 3.444, 6.398], [0.48, 1.343, 7.437], [0.002, 1.269, 5.878], [3.533, 9.895, 5.028], [1.075, 8.081, 11.854], [3.462, 3.5, 5.99], [7.404, 2.807, 5.927], [4.726, 8.61, 6.992], [8.807, 0.345, 8.439], [3.287, 2.171, 5.084], [4.346, 1.767, 12.127], [3.953, 1.818, 8.139], [10.403, -0.097, 11.651], [2.821, 0.724, 5.631], [0.758, 4.982, 12.418], [9.991, 2.781, 5.471], [6.519, 3.15, 12.672], [9.069, 2.975, 7.94], [4.247, 6.109, 12.693], [6.768, 6.92, 7.191], [9.789, 1.638, 8.498], [0.836, 6.633, 6.451], [1.291, 9.649, 12.196], [7.237, 9.408, 6.945], [4.913, 9.817, 11.059], [10.428, 1.878, 9.952], [0.452, 2.415, 12.571], [3.229, 7.18, 5.377], [1.272, 0.677, 5.117], [2.215, 5.907, 10.382], [4.388, 4.52, 12.284], [6.089, 8.383, 9.25], [1.257, 3.019, 17.258], [5.954, 8.088, 18.38], [8.813, 2.962, 17.196], [9.811, 4.754, 22.693], [1.754, 4.76, 22.733], [7.322, 3.012, 20.925], [2.24, 1.251, 17.344], [0.606, 10.005, 22.313], [8.692, 4.759, 19.039], [9.848, 3.004, 20.736], [1.755, 8.254, 22.733], [0.823, 6.504, 17.04], [4.556, 4.766, 22.674], [9.995, 10.048, 18.728], [3.186, 8.259, 21.198], [10.193, 3.031, 18.629], [2.052, 4.89, 17.274], [3.511, 8.233, 19.106], [4.557, 1.266, 22.676], [8.666, 8.345, 19.041], [9.848, 6.506, 20.737], [4.597, 6.511, 20.716], [8.715, 1.289, 19.162], [3.473, 1.32, 19.036], [8.439, 4.762, 21.221], [3.424, 4.614, 18.864], [8.438, 1.262, 21.22], [0.606, 6.507, 22.315], [7.324, 6.514, 20.925], [5.847, 10.014, 22.308], [4.556, 8.263, 22.672], [2.237, 8.188, 17.374], [0.608, 3.006, 22.315], [2.068, 10.006, 20.915], [4.596, 3.009, 20.72], [0.697, 8.439, 18.616], [8.42, 6.568, 17.216], [8.811, -0.291, 17.156], [5.848, 3.013, 22.308], [8.358, 8.685, 15.168], [3.368, 9.936, 17.223], [6.996, 4.764, 22.737], [0.753, 1.099, 18.727], [2.07, 3.009, 20.918], [9.811, 8.262, 22.692], [7.602, 8.516, 17.129], [5.707, 5.854, 16.5], [1.758, 1.255, 22.732], [5.998, 1.25, 18.978], [5.848, 6.514, 22.305], [5.994, 4.779, 18.798], [1.176, 0.233, 15.979], [4.826, 6.42, 18.537], [7.47, 4.652, 17.292], [0.654, 4.835, 18.868], [3.187, 1.259, 21.201], [6.998, 1.265, 22.743], [7.32, 10.015, 20.926], [4.884, 2.963, 18.579], [6.996, 8.265, 22.738], [3.186, 4.761, 21.2], [4.873, 9.948, 18.565], [2.068, 6.509, 20.913], [8.438, 8.265, 21.219], [6.285, -0.322, 17.048], [8.196, 6.048, 13.306], [3.85, 2.423, 16.702], [4.595, 10.012, 20.719], [9.816, 1.256, 22.689], [9.846, 10.002, 20.734], [9.936, 6.512, 18.578], [7.452, 1.32, 17.556], [8.283, 4.938, 14.102], [4.591, 2.854, 14.451], [7.798, 4.691, 15.262], [7.695, 7.09, 12.553], [1.399, 10.096, 13.715], [3.889, 3.274, 15.564], [1.417, 9.772, 15.05], [6.26, 7.804, 15.369], [6.306, 2.94, 17.09], [8.956, 3.829, 13.348], [5.604, 6.551, 15.335], [1.15, 6.417, 14.669], [9.481, 8.662, 10.295], [1.73, 8.507, 15.42], [3.362, 6.592, 17.153], [3.201, 4.402, 15.636], [5.014, 6.212, 14.136], [7.305, 8.257, 14.514]]}, "run_times": ["melt and quench of 2 cells with the learned potential PET-MAD, 64 runs (162 atoms): 2,825 to 5,617 s each on 4 vCPUs (AMD EPYC, Intel Xeon).", "r²SCAN relaxation, 127 runs (162 atoms): 125 to 1,172 s each on 16 vCPUs (AMD EPYC, Intel Xeon).", "HSE06 single point, 4 runs (162 atoms): 470 to 717 s each on 16 vCPUs (AMD EPYC, Intel Xeon)."]}